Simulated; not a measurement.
{"formula": "Cu3MnV4O14", "space_group": "P1", "property": "electric field gradients and quadrupole couplings", "method": {"name": "r²SCAN+U (U = 3 eV on Cu, 1.7 eV on Mn and 1 eV on V)", "program": "dft", "known_error": "In our tests on 74 crystals, none a known magnet or with a U, 83 quadrupole couplings lay typically 10% from the measured ones, but small ones can be far off, and in four salts with nearly degenerate d orbitals Fe's Mössbauer splittings were mostly 1.6 to 3 times too large."}, "notes": ["The gradients are for atoms at rest. Vzz is the tensor's principal value of largest size. A coupling is the size of eQVzz/h, for the isotope's tabulated quadrupole moment Q (Stone, IAEA, INDC(NDS)-0833, 2021). A site's number counts its element's sites in the structure's order.", "The gradients are those of the magnetic state, whose order, uneven filling of the orbitals or slight distortion can give a site a gradient or an asymmetry that the structure's symmetry forbids. Where it makes a site's atoms differ, the largest is given. An NQR line leaves out the hyperfine field of that order, which would split it.", "The remaining notes are on the crystal's structure and ground state.", "In our tests on ten oxides and oxychlorides of divalent Cu, the gap in r²SCAN with a U missed measured ones by 0.4 eV on average, and was from 1.0 too narrow to 0.4 too wide.", "r²SCAN+U can choose the wrong magnetic order, or give one to a crystal that really has none.", "Where Cu is beyond divalent, the gap and the moments can be false: r²SCAN with a U gave both to LaCuO₃, whose films are paramagnetic metals (Wang et al., arXiv:2504.07369, 2025)."], "caution": "Some of these results are doubtful; see the notes after them.", "values": {"sites": {"Cu1": {"Vzz_1e21_V_per_m2": -17.7, "asymmetry": 0.44, "Vzz_axis": "at 78° to its shortest bond (to O)", "isotope": "63Cu", "quadrupole_coupling_size_MHz": 93.9, "highest_NQR_line_MHz": 48.5}, "Cu2": {"Vzz_1e21_V_per_m2": -17.2, "asymmetry": 0.59, "Vzz_axis": "at 76° to its shortest bond (to O)", "isotope": "63Cu", "quadrupole_coupling_size_MHz": 91.7, "highest_NQR_line_MHz": 48.4}, "Cu3": {"Vzz_1e21_V_per_m2": -17.5, "asymmetry": 0.57, "Vzz_axis": "at 78° to its shortest bond (to O)", "isotope": "63Cu", "quadrupole_coupling_size_MHz": 93.0, "highest_NQR_line_MHz": 49.0}, "Mn": {"Vzz_1e21_V_per_m2": 4.23, "asymmetry": 0.29, "isotope": "55Mn", "quadrupole_coupling_size_MHz": 33.8, "highest_NQR_line_MHz": 9.97}, "V1": {"Vzz_1e21_V_per_m2": 2.73, "asymmetry": 0.63, "isotope": "51V", "quadrupole_coupling_size_MHz": 3.44, "highest_NQR_line_MHz": 0.706}, "V2": {"Vzz_1e21_V_per_m2": 3.08, "asymmetry": 0.3, "isotope": "51V", "quadrupole_coupling_size_MHz": 3.87, "highest_NQR_line_MHz": 0.822}, "V3": {"Vzz_1e21_V_per_m2": 3.84, "asymmetry": 0.11, "isotope": "51V", "quadrupole_coupling_size_MHz": 4.83, "highest_NQR_line_MHz": 1.03}, "V4": {"Vzz_1e21_V_per_m2": 3.72, "asymmetry": 0.17, "isotope": "51V", "quadrupole_coupling_size_MHz": 4.68, "highest_NQR_line_MHz": 1.0}, "O1": {"Vzz_1e21_V_per_m2": 4.54, "asymmetry": 0.74, "isotope": "17O", "quadrupole_coupling_size_MHz": 2.81, "highest_NQR_line_MHz": 0.776}, "O2": {"Vzz_1e21_V_per_m2": -5.69, "asymmetry": 0.47, "isotope": "17O", "quadrupole_coupling_size_MHz": 3.53, "highest_NQR_line_MHz": 1.02}, "O3": {"Vzz_1e21_V_per_m2": 4.4, "asymmetry": 0.78, "isotope": "17O", "quadrupole_coupling_size_MHz": 2.73, "highest_NQR_line_MHz": 0.748}, "O4": {"Vzz_1e21_V_per_m2": 3.61, "asymmetry": 0.26, "isotope": "17O", "quadrupole_coupling_size_MHz": 2.23, "highest_NQR_line_MHz": 0.661}, "O5": {"Vzz_1e21_V_per_m2": -4.16, "asymmetry": 0.48, "isotope": "17O", "quadrupole_coupling_size_MHz": 2.57, "highest_NQR_line_MHz": 0.741}, "O6": {"Vzz_1e21_V_per_m2": -4.28, "asymmetry": 0.4, "isotope": "17O", "quadrupole_coupling_size_MHz": 2.65, "highest_NQR_line_MHz": 0.771}, "O7": {"Vzz_1e21_V_per_m2": 3.93, "asymmetry": 0.23, "isotope": "17O", "quadrupole_coupling_size_MHz": 2.43, "highest_NQR_line_MHz": 0.721}, "O8": {"Vzz_1e21_V_per_m2": -2.81, "asymmetry": 0.97, "isotope": "17O", "quadrupole_coupling_size_MHz": 1.74, "highest_NQR_line_MHz": 0.463}, "O9": {"Vzz_1e21_V_per_m2": -4.43, "asymmetry": 0.32, "isotope": "17O", "quadrupole_coupling_size_MHz": 2.74, "highest_NQR_line_MHz": 0.807}, "O10": {"Vzz_1e21_V_per_m2": 4.41, "asymmetry": 0.74, "isotope": "17O", "quadrupole_coupling_size_MHz": 2.73, "highest_NQR_line_MHz": 0.753}, "O11": {"Vzz_1e21_V_per_m2": -5.38, "asymmetry": 0.68, "isotope": "17O", "quadrupole_coupling_size_MHz": 3.33, "highest_NQR_line_MHz": 0.93}, "O12": {"Vzz_1e21_V_per_m2": 3.63, "asymmetry": 0.82, "isotope": "17O", "quadrupole_coupling_size_MHz": 2.25, "highest_NQR_line_MHz": 0.612}, "O13": {"Vzz_1e21_V_per_m2": 3.63, "asymmetry": 0.82, "isotope": "17O", "quadrupole_coupling_size_MHz": 2.25, "highest_NQR_line_MHz": 0.612}, "O14": {"Vzz_1e21_V_per_m2": -5.65, "asymmetry": 0.64, "isotope": "17O", "quadrupole_coupling_size_MHz": 3.49, "highest_NQR_line_MHz": 0.982}}}, "structure": {"cell": {"a": 5.548, "b": 5.643, "c": 10.151, "alpha": 104.3, "beta": 103.63, "gamma": 93.18}, "sites": [["Cu", "1a", 0, 0, 0], ["Cu", "1a", 0.1449, 0.8456, 0.4999], ["Cu", "1a", 0.6186, 0.6078, 0.5286], ["Mn", "1a", 0.7817, 0.4915, 0.0347], ["V", "1a", 0.3731, 0.7694, 0.2257], ["V", "1a", 0.3742, 0.6793, 0.7988], ["V", "1a", 0.8467, 0.2271, 0.3051], ["V", "1a", 0.9318, 0.2245, 0.7242], ["O", "1a", 0.048, 0.076, 0.391], ["O", "1a", 0.0819, 0.7708, 0.1189], ["O", "1a", 0.1968, 0.8642, 0.8754], ["O", "1a", 0.2431, 0.3677, 0.7662], ["O", "1a", 0.3647, 0.7069, 0.3835], ["O", "1a", 0.3888, 0.7374, 0.6398], ["O", "1a", 0.544, 0.0604, 0.2593], ["O", "1a", 0.5129, 0.5556, 0.1395], ["O", "1a", 0.6599, 0.7171, 0.9095], ["O", "1a", 0.7414, 0.3947, 0.6469], ["O", "1a", 0.8418, 0.5121, 0.4087], ["O", "1a", 0.8615, 0.2133, 0.8815], ["O", "1a", 0.9222, 0.248, 0.1516], ["O", "1a", 0.9117, 0.9405, 0.613]], "relaxed_in": "r²SCAN+U (U = 3 eV on Cu, 1.7 eV on Mn and 1 eV on V)", "starting_structure": "a guess, made by putting other elements into another crystal's structure, and relaxing or resizing it with learned potentials"}, "ground_state": {"method": "r²SCAN+U", "program": "dft", "energy_above_hull_meV_per_atom": 5, "magnetic_order": "ferrimagnetic", "kind_of_order_is_decided_in_this_method": false}, "notes_on_the_results": {"notes": ["By Löwdin's projections, Cu1's d orbitals hold 9.22 electrons, and dxy + dx²−y² − (dxz + dyz)/2 − dz² is −0.67, with z along the axis of Vzz; Cu2's d orbitals hold 9.21 electrons, and dxy + dx²−y² − (dxz + dyz)/2 − dz² is −0.67, with z along the axis of Vzz; Cu3's d orbitals hold 9.22 electrons, and dxy + dx²−y² − (dxz + dyz)/2 − dz² is −0.66, with z along the axis of Vzz. These counts move charge from anions to cations, so they compare only between sites with like neighbours, and to about 0.03 electron. A positive imbalance makes Vzz more positive, but uneven p orbitals, which aren't counted, often outweigh it.", "Where the asymmetry is near 1, Vzz's sign and axis say little.", "The remaining notes are on the crystal's structure and ground state.", "The magnetic order is undecided, since the lowest states are too close to rank with confidence.", "The gap depends on the order: in r²SCAN+U and on the same k-points, another state, with opposed spins and no net moment, has a gap that is 0.06 eV wider.", "The electrons with a U may settle in several states, and this is the lowest that a search found in this cell."]}, "run_times": {"this_property": ["r²SCAN+U single point with electric field gradients (22 atoms, 144 k-points, spin-polarised): 1.8 min on 16 vCPUs (AMD EPYC).", "r²SCAN+U single point (22 atoms, 144 k-points, spin-polarised): 2.3 min on 16 vCPUs (AMD EPYC).", "Together these used 65 vCPU-minutes."]}}